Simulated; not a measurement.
{"formula": "CaHgBr2", "space_group": "R-3m", "property": "relaxed structure and formation energy", "method": {"name": "r²SCAN+rVV10", "program": "our DFT code", "known_error": "On layered crystals in our tests, it missed measured formation enthalpies by 0.08 eV per atom and volumes by 1.9% on average. Its competing phases and elements may have used any of our builds. Put on one zero, their energies agreed within 0.13 meV per atom in nine of ten, but about one magnetic run in fifty ended in another state."}, "notes": ["A learned potential took the relaxation's first steps, and DFT finished it. No distortion of lower symmetry was looked for, except any that an order of spins or orbitals brings, so the crystal may be unstable against one.", "The values with spin–orbit coupling rest on a further run, with no atom moved. All the others leave it out. In our tests on six compounds, our DFT code and VASP differed by 0.01 eV per atom on average in the coupling's effect on the formation energy.", "The hull is built from a list of measured and predicted phases of these elements, in the same method. Most of those were relaxed by a learned potential and then loosely by DFT, which in a few left the potential's cell as it was.", "The formation energy is relative to fcc Ca, solid Hg and solid Br₂.", "Our list of phases has no other structure of this formula, so none was compared.", "The gap of a halide in r²SCAN+rVV10 is typically 25 to 35% too narrow, by our tests.", "With spin–orbit coupling a gap in r²SCAN+rVV10 is usually too narrow, so it needn't be nearer the real one than the gap without."], "values": {"formation_energy_eV_per_atom": -1.626, "energy_above_hull_meV_per_atom": 98, "cohesive_energy_eV_per_atom": 3.11, "band_gap_eV": 3.47, "gap_is_direct": false, "least_direct_gap_eV": 3.62, "density_g_per_cm3": 4.84, "volume_Å3_per_atom": 34.32, "magnetic_order": "none", "formation_energy_with_spin_orbit_eV_per_atom": -1.6, "band_gap_with_spin_orbit_eV": 3.37, "least_direct_gap_with_spin_orbit_eV": 3.59, "dimensions_of_bonding": 2, "is_polar": false, "nearest_neighbours_Å": {"Ca–Br": 2.88, "Hg–Br": 3.84}, "neighbours": {"Ca": "6 Br at 2.88 Å [CaBr₆ octahedron]", "Hg": "6 Br at 3.84 Å", "Br": "3 Ca at 2.88 Å and 3 Hg at 3.84 Å"}, "lowest_mixture_of_other_formulas": [{"formula": "CaBr2", "space_group": "R-3m", "share_of_atoms": 0.75, "formation_energy_eV_per_atom": -2.298, "structure_is_from": "Alexandria"}, {"formula": "Hg", "share_of_atoms": 0.25}], "energy_above_that_mixture_meV_per_atom": 98}, "structure": {"cell": {"a": 4.152, "c": 27.581}, "sites": [["Ca", "3a", 0, 0, 0], ["Hg", "3b", 0, 0, 0.5], ["Br", "6c", 0, 0, 0.2755]], "relaxed_in": "r²SCAN+rVV10", "before_relaxation": {"source": "a calculated one from the Alexandria database", "space_group": "C2/m", "cell": {"a": 7.383, "b": 4.261, "c": 10.49, "beta": 102.8}, "sites": [["Ca", "2a", 0, 0, 0], ["Hg", "2d", 0, 0.5, 0.5], ["Br", "4i", 0.2849, 0, 0.8463]]}}, "notes_on_the_results": {"notes": ["The crystal's relaxation began in space group C2/m with 4 atoms in the primitive cell, and ended within 0.03 Å of the higher symmetry of space group R-3m.", "Through its 6 Br, Ca shares edges with 6 Ca and 6 Hg, and corners with 6 Hg. Through its 6 Br, Hg shares edges with 6 Ca and 6 Hg, and corners with 6 Ca.", "The strongest bonds, judged by their lengths, form layers and single Hg atoms, and the shortest contact between those is Hg–Br at 3.84 Å.", "The CaBr₂ in the mixture lies 7 meV per atom below a measured form, which is in space group Pnnm (COD 4031227).", "No moments survive from a start with parallel spins.", "The band gap is indirect, from a point near k = (0.32, 0.32, 0) to the zone-boundary point k = (0, 0.5, 1). The least direct gap lies at the zone-boundary point k = (0.5, 0, 0.5). Here k is in the reciprocal axes of the conventional cell."]}, "run_times": {"relaxation_and_ground_state": ["The learned potential PET-MAD, first guess at the structure, which DFT may not use (4 atoms): 9 s on 4 vCPUs (AMD EPYC).", "Our DFT code, r²SCAN+rVV10 single point, 2 runs (4 atoms): 5 s (42 k-points) and 14 s (72 k-points, spin-polarised) on 4 vCPUs (Intel Xeon).", "Our DFT code, r²SCAN+rVV10 relaxation, 2 runs (4 atoms, 72 k-points): 6 s (2 steps) and 11 s (7 steps) on 4 vCPUs (Intel Xeon).", "Our DFT code, r²SCAN+rVV10 relaxation (4 atoms, 288 k-points, 2 steps): 5 s on 16 vCPUs (AMD EPYC).", "Our DFT code, r²SCAN+rVV10 single point with band energies, 3 runs (4 atoms, 72 k-points): from 11 s (bands at 92 k-points) to 13 s (bands at 132 k-points) on 4 vCPUs (Intel Xeon), summing to 36 s.", "Our DFT code, r²SCAN+rVV10+SOC single point with band energies (4 atoms, 42 k-points, bands at 10 k-points): 12 s on 4 vCPUs (Intel Xeon).", "Our DFT code, r²SCAN+rVV10+SOC single point with band energies (4 atoms, 42 k-points, with a search for the band edges over many further k-points): 21 s on 16 vCPUs (Intel Xeon).", "Together these used 13 vCPU-minutes."]}}